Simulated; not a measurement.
{"formula": "MnSnSe4", "space_group": "P2/m", "property": "magnetic ground state among collinear orders", "method": {"name": "r²SCAN+rVV10", "program": "dft", "known_error": "On metals of V to Ni other than oxides and halides in our tests, it told rightly whether a magnet has a net moment or is an antiferromagnet in 82 of 96, made strong magnets' net moments 14% too large on average, and gave moments to 13 of 22 that have no magnetic order. Its competing phases and elements may have used one too. Put on one zero, their energies agreed within 0.13 meV per atom in nine of ten, but about one magnetic run in fifty ended in another state."}, "notes": ["The moments are spins alone, and a site's is that within a sphere whose radius is about 0.4 of its atom's shortest bond.", "A label such as Se1 counts that element's sites, in the structure's order.", "The values with spin–orbit coupling rest on a further run, with no atom moved and the spins started along c. All the others leave it out.", "Without a U, r²SCAN+rVV10 can turn an insulating sulfide or selenide with moments into a metal, as r²SCAN did GaV₄S₈ in our tests, though most such metals had no gap in HSE06 either.", "r²SCAN+rVV10 can give a metal moments that are too large, or that the real one lacks, and can choose the wrong order."], "caution": "Some of these results are doubtful; see the notes after them.", "values": {"magnetic_order": "antiferromagnetic", "kind_of_order_is_decided_in_this_method": true, "net_moment_μB_per_formula_unit": 0.0, "site_moments_μB": {"Mn": [3.32, -3.32], "Se1": [0.04, -0.04], "Se2": [0.14, -0.14]}, "with_spin_orbit": {"sizes_of_spin_moments_μB": {"Mn": 3.32}}, "without_it_on_the_same_k_points": {"sizes_of_spin_moments_μB": {"Mn": 3.32}}, "list_of_orders": [{"order": "the ground state's order (spins opposed in none of the Mn–Mn pairs at 3.71 Å, all at 6.40 Å and none at 6.43 Å)", "energy_meV_per_magnetic_atom": -4.7}, {"order": "spins opposed in none of the Mn–Mn pairs at 3.71 Å, none at 6.40 Å and all at 6.43 Å", "energy_meV_per_magnetic_atom": -2.7}, {"order": "spins opposed in none of the Mn–Mn pairs at 3.71 Å, half at 6.40 Å and half at 6.43 Å", "energy_meV_per_magnetic_atom": -1.4}, {"order": "spins opposed in none of the Mn–Mn pairs at 3.71 Å, half at 6.40 Å and none at 6.43 Å", "energy_meV_per_magnetic_atom": -1.3}, {"order": "parallel spins", "energy_meV_per_magnetic_atom": 0}, {"order": "spins opposed in all of the Mn–Mn pairs at 3.71 Å, none at 6.40 Å and all at 6.43 Å", "energy_meV_per_magnetic_atom": 28}]}, "structure": {"cell": {"a": 6.43, "b": 3.71, "c": 6.403, "beta": 108.77}, "sites": [["Mn", "1a", 0, 0, 0], ["Sn", "1e", 0.5, 0.5, 0], ["Se", "2m", 0.2333, 0, 0.7506], ["Se", "2n", 0.2207, 0.5, 0.2366]], "relaxed_in": "r²SCAN+rVV10", "starting_structure": "a calculated one from the Alexandria database"}, "ground_state": {"method": "r²SCAN+rVV10", "program": "dft", "energy_above_hull_meV_per_atom": 44}, "notes_on_the_results": {"notes": ["By their coarse meshes of k-points, the list's energies can be several meV off.", "Spins are parallel out to 3.71 Å, and opposed in all of the Mn–Mn pairs at 6.40 Å and in none at 6.43 Å. The spins form alternating (001) layers, 6.1 Å apart.", "This is the lowest state found from 17 collinear starts. The list's distances and energies, per Mn, are from rougher runs with fewer k-points, on the structure relaxed from parallel spins. With the two compared states relaxed and with the full k-points, this state lies 4.3 meV per Mn below parallel spins. The list leaves out further states, from −0.3 up."]}}